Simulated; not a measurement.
{"material": "amorphous As₄₀Sb₂₀Te₂₈Se₁₂", "family": "chalcogenide glasses", "design": {"Ge": 0, "As": 40, "Sb": 20, "Si": 0, "Ga": 0, "chalcogens": {"Te": 70, "Se": 30}}, "nominal_atomic_percent": {"As": 40, "Sb": 20, "Te": 28.0, "Se": 12.0}, "method": "One small cell of this glass, which a learned potential quenched from the melt. r²SCAN-D3 in the DFT code relaxed the atoms without spin, in a cell whose volume the potential had set, and HSE06 was run on the result. A gap lies between a cell's highest filled and lowest empty levels at Γ. The gap without tail states leaves about four orbitals per hundred atoms out of each band. The formation energy is from the elements' crystals, with no correction. The quench is many orders of magnitude faster than any real melt's, and the glass has no hydrogen or pores, so a deposited film may be denser or lighter. This composition may crystallise or unmix when it is really melted. In tests r²SCAN-D3 lowered the potential's resting cells by 20 to 75 meV/atom, so the potential's structures are approximate. No glass with Sb and without Ge was compared with measurements. In such selenides this potential has given Sb four Se at 2.72 Å, where measured Ge–Ga–Sb–Se glasses have three at 2.58 Å, so this network may be its artefact.", "check_against_measurements": "None of these values has been checked against measurements.", "atoms_in_the_cell": {"As": 32, "Sb": 16, "Se": 10, "Te": 23}, "shows_crystalline_order": false, "formation_energy_ev_per_atom": 0.049, "r2scan_gap_ev": 0.562, "r2scan_gap_without_tail_states_ev": 1.141, "hse06_gap_ev": 0.817, "hse06_gap_without_tail_states_ev": 1.441, "relaxation": {"converged": true, "steps": 20, "energy_change_ev": -3.929, "largest_force_left_ev_per_angstrom": 0.053}, "structure_from_the_learned_potential": {"cubic_cell_side_angstrom": 13.591, "positions_angstrom": {"As": [[2.926, 0.549, 11.689], [10.447, 12.361, 7.075], [4.306, 10.857, 7.164], [11.304, 12.386, 11.975], [3.625, 10.076, 3.205], [10.982, 8.277, 3.348], [2.869, 13.494, 9.253], [6.023, 10.628, 3.559], [8.56, 10.16, 0.167], [8.699, 8.452, 5.784], [10.286, 6.167, 7.892], [12.497, 6.824, 6.868], [11.453, 6.263, 4.702], [12.385, 4.609, 9.395], [7.172, 8.55, 2.742], [10.7, 8.881, 11.185], [9.631, 8.554, 8.089], [9.143, 6.009, 5.693], [11.894, 4.87, 1.57], [10.016, 11.101, 10.294], [4.106, 11.389, 9.608], [4.449, 4.546, 12.544], [10.68, 0.405, 5.252], [13.282, 8.247, 2.4], [2.607, 6.013, 9.837], [7.876, 11.362, 11.552], [11.969, 9.155, 7.518], [2.395, 9.6, 10.011], [12.932, 5.384, 12.897], [3.895, 6.888, 11.76], [0.453, 10.927, 10.813], [0.577, 12.571, 8.949]], "Sb": [[0.249, 5.733, 3.235], [11.774, 10.433, 5.19], [4.912, 2.73, 1.085], [13.445, 0.462, 0.628], [4.065, 9.616, 0.56], [6.886, 0.984, 6.406], [8.549, 3.407, 3.395], [6.395, 3.399, 11.034], [8.398, 7.934, 12.243], [0.76, 2.912, 8.464], [3.533, 3.026, 4.762], [6.605, 13.236, 9.771], [5.942, 6.712, 4.311], [0.986, 13.038, 3.978], [5.0, 5.166, 7.908], [2.457, 3.472, 11.002]], "Se": [[12.6, 12.326, 2.384], [1.742, 1.212, 2.244], [5.812, 7.698, 0.941], [4.722, 2.816, 9.02], [0.943, 3.654, 13.192], [0.482, 9.33, 4.396], [5.914, 3.761, 5.719], [3.801, 4.515, 2.631], [5.317, 0.423, 12.045], [6.434, 8.073, 6.493]], "Te": [[9.366, 12.833, 2.944], [0.11, 6.81, 10.121], [13.208, 1.318, 5.618], [2.041, 7.539, 13.516], [8.95, 1.342, 10.178], [7.434, 5.516, 9.521], [3.303, 7.725, 4.274], [1.922, 9.687, 7.426], [2.152, 4.923, 6.346], [11.078, 4.023, 11.59], [6.619, 9.268, 10.538], [7.42, 3.939, 0.763], [9.351, 0.402, 12.793], [7.108, 0.808, 3.483], [9.451, 2.389, 6.472], [3.791, 13.241, 6.227], [7.912, 11.829, 6.979], [12.891, 0.962, 10.07], [1.72, 11.955, 12.949], [11.236, 10.123, 13.52], [9.791, 6.489, 1.639], [10.999, 2.461, 2.215], [5.971, 11.847, 1.256]]}}, "structure_relaxed_by_dft": {"cubic_cell_side_angstrom": 13.591, "positions_angstrom": {"As": [[2.952, 0.545, 11.865], [10.778, 12.382, 7.105], [4.268, 11.027, 7.159], [11.13, 12.191, 11.651], [3.313, 10.488, 2.881], [10.61, 8.039, 3.07], [2.827, 13.58, 9.454], [5.561, 11.196, 3.476], [8.281, 10.366, 13.555], [8.457, 8.283, 6.579], [10.407, 5.477, 7.706], [12.327, 6.561, 6.415], [10.843, 6.069, 4.513], [12.471, 4.896, 9.506], [6.954, 9.193, 3.037], [10.523, 8.736, 11.118], [9.77, 7.72, 8.634], [8.747, 5.989, 5.748], [12.367, 4.915, 1.603], [9.751, 10.824, 10.071], [4.202, 11.577, 9.639], [4.482, 4.21, 12.577], [11.02, 0.383, 5.204], [12.985, 8.641, 2.648], [2.811, 5.897, 10.266], [7.672, 11.361, 11.329], [11.78, 8.691, 7.543], [2.599, 9.737, 10.209], [13.275, 5.069, 12.943], [3.865, 6.568, 12.362], [0.387, 10.758, 10.685], [0.575, 12.661, 9.127]], "Sb": [[0.85, 6.32, 2.789], [10.976, 10.18, 5.486], [5.145, 2.747, 1.247], [0.134, 0.08, 0.759], [4.062, 9.875, 0.347], [6.961, 1.088, 6.048], [8.844, 3.441, 3.01], [6.579, 3.279, 11.118], [8.202, 7.942, 12.35], [0.595, 2.908, 8.721], [3.58, 3.185, 4.962], [6.829, 13.565, 8.777], [5.726, 7.262, 4.404], [1.306, 12.818, 4.383], [5.073, 5.174, 8.043], [2.506, 3.156, 11.081]], "Se": [[12.499, 12.258, 2.598], [2.115, 0.645, 2.343], [5.86, 8.086, 1.206], [4.828, 2.725, 9.165], [1.131, 3.248, 13.36], [13.494, 9.579, 4.837], [6.036, 3.782, 5.815], [3.831, 4.503, 2.76], [5.3, 0.578, 11.996], [6.084, 8.012, 6.97]], "Te": [[10.045, 13.16, 1.977], [0.466, 6.968, 10.016], [13.44, 1.237, 5.902], [1.825, 7.469, 0.344], [9.148, 1.2, 9.667], [7.462, 5.586, 9.718], [3.089, 8.361, 4.337], [2.37, 9.266, 7.612], [2.347, 5.187, 6.402], [11.208, 4.018, 11.664], [6.429, 9.123, 10.57], [7.351, 4.415, 0.712], [9.304, 0.364, 12.396], [7.35, 1.091, 2.792], [9.559, 2.328, 6.218], [3.539, 13.44, 6.111], [8.215, 11.934, 6.667], [12.9, 1.005, 10.395], [0.985, 11.123, 13.229], [10.961, 10.249, 13.449], [10.444, 6.564, 0.909], [11.176, 2.244, 1.88], [5.533, 12.252, 1.045]]}}, "run_times": ["a learned potential's quench at 0.5 K/ps in LAMMPS, 4 melts to a run, 4 runs (400 atoms): 6,208 to 6,410 s each on 4 vCPUs (AMD EPYC).", "a learned potential's quench of 6 small cells in LAMMPS (80 atoms): 289 s on 4 vCPUs (AMD EPYC).", "r²SCAN-D3 relaxation, 6 runs (79 to 81 atoms): 177 to 539 s each on 16 vCPUs (AMD EPYC, Intel Xeon).", "r²SCAN-D3 single point, 6 runs (79 to 81 atoms): 7 to 23 s each on 16 vCPUs (AMD EPYC, Intel Xeon).", "HSE06 single point, 6 runs (79 to 81 atoms): 42 to 73 s each on 16 vCPUs (AMD EPYC, Intel Xeon)."]}